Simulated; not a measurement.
{"formula": "PtTi2Se6", "space_group": "C2/m", "property": "electric field gradients and quadrupole couplings", "method": {"name": "r²SCAN+rVV10", "program": "dft", "known_error": "In our tests on 74 crystals, 83 quadrupole couplings of various elements lay typically 10% from the measured ones, and within 25% four times in five, though small ones can be far off."}, "notes": ["The gradients are for atoms at rest. Vzz is the tensor's principal value of largest size. A coupling is the size of eQVzz/h, for the isotope's tabulated quadrupole moment Q (Stone, IAEA, INDC(NDS)-0833, 2021). A site's number counts its element's sites in the structure's order.", "Spin–orbit coupling is left out, which can move the gradients at and beside Pt. In our tests it moved some heavy elements' by next to nothing, and Bi's in Bi₂Se₃ by over half."], "caution": "Some of these results are doubtful; see the notes after them.", "structure": {"cell": {"a": 15.911, "b": 3.608, "c": 7.442, "beta": 107.48}, "sites": [["Pt", "2a", 0, 0, 0], ["Ti", "4i", 0.3313, 0, 0.6705], ["Se", "4i", 0.1663, 0, 0.0839], ["Se", "4i", 0.1642, 0, 0.5714], ["Se", "4i", 0.4995, 0, 0.7646]], "relaxed_in": "r²SCAN+rVV10", "starting_structure": "a calculated one from the Alexandria database"}, "values": {"sites": {"Pt": {"Vzz_1e21_V_per_m2": null}, "Ti": {"Vzz_1e21_V_per_m2": -1.88, "asymmetry": 0.04, "Vzz_axis": "at 50° to its shortest bond (to Se)", "isotope": "49Ti", "quadrupole_coupling_size_MHz": 11.2, "highest_NQR_line_MHz": 2.4}, "Se1": {"Vzz_1e21_V_per_m2": 28.1, "asymmetry": 0.19}, "Se2": {"Vzz_1e21_V_per_m2": -2.41, "asymmetry": 0.55}, "Se3": {"Vzz_1e21_V_per_m2": -27.9, "asymmetry": 0.18}}}, "ground_state": {"method": "r²SCAN+rVV10", "program": "dft", "energy_above_hull_meV_per_atom": 48, "magnetic_order": "none"}, "notes_on_the_results": {"notes": ["In 10²¹ V/m², Vzz comes out as +6.88 (asymmetry 0.16) at Pt. That isn't given as a value, since it's what is left of large parts that cancel, on which our codes have disagreed.", "At Se1, Se2 and Se3, a coarser mesh of k-points may change the gradient by up to a quarter, or by 0.04 × 10²¹ V/m² where it is small.", "The remaining notes are on the crystal's structure and ground state.", "The ground state's bands, in r²SCAN+rVV10, touch or overlap only slightly, and that functional can close a real gap."]}, "run_times": {"this_property": ["r²SCAN+rVV10 single point with electric field gradients, 2 runs (9 atoms): 31 s (972 k-points) and 44 s (2,112 k-points) on 16 vCPUs (AMD EPYC)."]}}